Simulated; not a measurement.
{"formula": "BiCuOSe", "space_group": "P4/nmm", "property": "the gap's shift by zero-point motion and by warming, and its slope", "method": {"name": "the gap with temperature, starting from the crystal as relaxed in r²SCAN", "program": "VASP 6.6.1; our DFT code; the learned potential PET-OMAD; the learned potential PET-MAD", "settings": {"functional": "r2SCAN"}, "run_in": "r²SCAN", "by_quantity": ["band gap: r²SCAN's gap plus its shift to 300 K, by r²SCAN's harmonic phonons, and in part a learned potential's expansion of a structure that it relaxed and DFT didn't", "slope of the gap with temperature, zero-point shift of the gap: r²SCAN's harmonic phonons, and in part a learned potential's expansion of a structure that it relaxed and DFT didn't"], "in_general": "Second-order perturbation theory (Allen, Heine and Cardona, non-adiabatic) shifts the ground state's band edges by PBEsol's or r²SCAN's harmonic phonons, corrected for long polar waves. Thermal expansion comes from a learned potential, which relaxes the crystal itself, and its effect from the ground state's method. Anharmonicity, spin–orbit coupling and excitons are omitted. PBE's zero-point shifts mostly lie within 25% of measured ones (Miglio and others, 2020), and slopes are usually too gentle. A run that names no functional takes r²SCAN where the tool allows that for the crystal, and otherwise PBEsol. In our tests on 15 crystals, r²SCAN's zero-point shifts were 40% over measured ones at the median. PBEsol's shifts are ABINIT's or Quantum ESPRESSO 7.5's, with our own pseudopotentials. r²SCAN's are VASP's, from displaced supercells. Our scripts join the sums and work out α, the expansion, supercells' force constants and, outside ABINIT, the longest waves."}, "values": {"zero-point_shift_of_the_gap_with_r²SCAN's_phonons_in_meV": -90, "shift_of_the_gap_at_300_K_from_the_static_crystal's_with_r²SCAN's_phonons_in_meV": -163, "change_of_the_gap_with_temperature_near_300_K_with_r²SCAN's_phonons_in_meV/K": -0.33, "change_of_the_gap_with_temperature_near_300_K_at_a_fixed_lattice_with_r²SCAN's_phonons_in_meV/K": 0.031, "zero-point_shift_of_the_gap_at_a_fixed_lattice_with_r²SCAN's_phonons_in_meV": -55, "shift_of_the_gap_at_300_K_at_a_fixed_lattice_with_r²SCAN's_phonons_in_meV": -35, "band_gap_at_300_K_with_r²SCAN's_phonons_in_eV": 0.4, "Fröhlich_coupling_α_of_the_more_strongly_coupled_carrier_with_r²SCAN's_phonons": 1.4}, "structure": {"origin_choice": 2, "cell": {"a": 3.916, "c": 9.035}, "sites": [["Bi", "2c", 0.25, 0.25, 0.3612], ["Cu", "2a", 0.75, 0.25, 0], ["O", "2b", 0.75, 0.25, 0.5], ["Se", "2c", 0.25, 0.25, 0.8276]], "relaxed_in": "r²SCAN", "starting_structure": "a calculated one from the Materials Project"}, "notes_on_the_results": {"notes": ["The gap with temperature, by the non-adiabatic theory of Allen, Heine and Cardona in VASP, with r²SCAN's electrons and harmonic phonons in the ground state's own cell. Between the ground state's band edges this calculation has a gap of 0.58 eV.", "At a fixed lattice, zero-point motion moves the valence edge (at a point near k = (0.19, 0.17, 0.01)) by +42 meV and the conduction edge (at Z) by −13, and so the gap by −55. At 300 K these are +57, +22 and −35 meV.", "For comparison, the long-range field of polar phonons alone would bind a hole by 39 meV (α = 1.4, with ⟨√m⟩² = 0.81 electron masses), and an electron by 20 meV (α = 0.7, with ⟨√m⟩² = 0.21 electron masses). That is Fröhlich's αħω, with ε∞ = 12.9, ε₀ = 94.4 and a mean polar phonon of 28 meV. The Born charges and ε∞ are by perturbation theory in our DFT code, with r²SCAN.", "The phonons' mean energy is 21 meV. The atoms' root mean square displacements along one axis at 0 and 300 K are, in pm: O 5.7 and 8.9; Cu 5.7 and 14.2; Se 4.4 and 10.2; Bi 3.4 and 9.7.", "The thermal expansion is by the quasi-harmonic approximation to first order, in the learned potential PET-OMAD, on a structure that the potential relaxed and DFT didn't. Put on the ground state's own cell, it changes the volume by +0.56% at 0 K and +1.79% at 300 K, by which temperature it has changed a by +1.07% and c by −0.35%. In r²SCAN that moves the gap by −36 and −129 meV, with a slope of −0.361 meV/K near 300 K. A second learned potential, PET-MAD, gives its own expansion, likewise of a structure that it relaxed, by which the gap in r²SCAN moves by −39 and −173 meV, with a slope of −0.476 meV/K. Such potentials' expansions are typically 10 to 20% off measurement, and they often err on which axis expands more.", "In all, the gap lies −90 meV from the static crystal's at 0 K, and −163 meV at 300 K. Near 300 K it changes by −0.330 meV/K: +0.031 by vibrations and −0.361 by expansion. With r²SCAN's static gap of 0.56 eV, that leaves 0.40 eV at 300 K.", "The phonons were calculated in one supercell, of 128 atoms and with one wave vector for its electrons, and interpolated to a mesh of 22×22×8, with a correction for longer polar waves. Halving that mesh moves the shifts at 0 and 300 K by 17 and 9 meV, and the slope by 0.04 meV/K. Another valley lies close to the valence edge, and may shift differently. Another valley lies close to the conduction edge, and may shift differently. The sum's broadening, of 20 meV, makes the polar phonons' part of the slope a tenth or two too steep. Spin–orbit coupling is left out, which with Bi can change an edge and its shift."], "on_the_method": {"caveats": ["A second learned potential, PET-MAD, gives its own expansion, likewise of a structure that it relaxed, by which the gap in r²SCAN moves by −39 and −173 meV, with a slope of −0.476 meV/K. Such potentials' expansions are typically 10 to 20% off measurement, and they often err on which axis expands more."]}}, "run_times": {"this_calculation": ["Our DFT code, r²SCAN single point, 8 runs (8 atoms, 256 k-points): 6 to 8 s each on 4 vCPUs (Intel Xeon), summing to 59 s.", "Our DFT code, r²SCAN DFPT permittivity and Born charges with their ground state (8 atoms, 256 k-points, 1,014-point k-mesh for the density and further k-points of its own for the field's response): 49 s on 16 vCPUs (AMD EPYC).", "The learned potential PET-OMAD, relaxation, and quasi-harmonic phonons in supercells (8-atom unit cell): 85 s on 4 vCPUs (Intel Xeon).", "Our DFT code, r²SCAN single point with band energies, 12 runs (8 atoms): from 7 s (192 k-points, bands at 25 k-points) to 10 s (192 k-points, bands at 17 k-points) on 4 vCPUs, summing to 97 s.", "The learned potential PET-MAD, relaxation, and quasi-harmonic phonons in supercells (8-atom unit cell): 1.9 min on 4 vCPUs (Intel Xeon)."]}}